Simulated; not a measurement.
{"subject": "Diffusion of one Ir adatom at a B step (with a triangular microfacet) of Ni(111)", "series": ["Adatoms at a B step (with a triangular microfacet) of Ni(111), in which the adatom changes", "Ir adatoms at a B step (with a triangular microfacet) of metals' close-packed faces, in which the substrate's metal changes"], "substrate": "The cell has Ni₉₆ and one adatom, in 10.05 × 11.79 Å at 90°, and is 24.6 Å high. It was cut from the fcc crystal (a = 3.554 Å in RPBE), with close-packed rows along x, and its lowest 48 atoms are held. The slab is the vicinal (3 3 2) face, whose straight steps have no kinks and lie only five or six rows apart. In RPBE the slab's moments of over 0.3 μB are all parallel. The clean slab was relaxed in each semilocal method, also from one random shake, which found nothing lower by over 0.02 eV. No other reconstruction was tried, whatever the real face does.", "method": {"RPBE": "Plane-wave PAW in the DFT code, with a cutoff of 420 eV (the middle of a smooth one), 3 × 3 k-points centred on Γ, Gaussian smearing of 0.15 eV extrapolated to zero, and a dipole correction. Spin is collinear, with a free moment. Each site and saddle is converged to 0.03 eV/Å on DFT's own forces, and each saddle's DFT curvature along its path is negative or nearly zero, unless a doubt says otherwise. Forces had an SCF tolerance of 1e-6 eV an atom, which is looser than the default. Each energy had the default, and the program's search for lower electronic states. In a magnetic slab that search keeps the order of the slab's moments.", "r²SCAN+rVV10": "Converged in the same way at its own lattice constant (-2.5%), with a cutoff of 570 eV. Its points began at RPBE's, and it had no search of its own for other sites or paths.", "search": "The learned potential PET-OMat-S v1.0.0, corrected to this case's 64 RPBE points, proposed the structures. From 17 unlike places it found 4 sites and traced 3 paths between sites, and 1 exchange with one surface atom, of which DFT followed the lowest if it came within about 0.6 eV of the hops. Every energy here is DFT's, but which sites a saddle joins, and the stability of each point in other directions, rest on that corrected potential.", "left_out": "The energies have no zero-point or thermal part, and no spin–orbit coupling. The cell is neutral, and the surface has no defects but those named."}, "known_errors": ["Against 5 measured barriers along steps, r²SCAN+rVV10's median error is 35% (0.27 eV), and against 10 measured Ehrlich–Schwoebel barriers it is 0.15 eV (120% of their mean size), with 0.68 eV the worst. PBEsol's are 39% and 136%, and RPBE's 30% and 98%. Always guessing the median measured value would err by 18% and 0.05 eV (44%), so both miss our marks. It was noticed afterwards that one measured descent probably counts from a trap at the step's brink. Counted so, r²SCAN+rVV10's median error falls to 0.10 eV (85%), which still misses. Real steps have kinks, at which descent can be easier. On flat faces, mostly of metals, r²SCAN+rVV10's barriers have a median error of 26% against 87 measurements, which misses our mark of 20%.", "Against 26 measured adsorption energies of metal atoms, nearly all on metals, r²SCAN+rVV10's median error is 26% (0.53 eV; always guessing the measured median gives 15%), and it binds too strongly in 21. That misses our mark of 10%.", "A harder search from other starts, begun on another potential, was made for 7 random cases of this sort (1 slower one had not ended, and may do worse). It changed none of 27 barriers by over 0.03 eV, and 1 more had a value in only one of the searches. Rearranged structures are only met by chance, and it met one over 0.1 eV below the usual search's lowest in none of those cases.", "In 4 random cases at steps, one more layer with a finer k-mesh and more vacuum changed barriers by a mean of 0.02 eV (4% of their mean size) and at most 0.05 eV, and adsorption energies by a mean of 0.01 eV (1% or less of their mean size) and at most 0.01 eV. It changed one case's Ehrlich–Schwoebel barriers by more, from +0.09 to -0.06 eV by a hop, and from -0.07 to -0.16 by exchange. Wider terraces weren't tried. "], "meanings": "An adsorption energy is from the clean slab and the free atom, and is negative where the atom binds. The terrace's hop runs along the step, between the first and second rows behind the edge's own. A barrier for descending counts from the lowest site at the brink, or from the terrace's if the brink has none. An Ehrlich–Schwoebel barrier is the descent's saddle less that of the terrace's hop. In an exchange the adatom takes the place of an atom of the edge, and pushes it out to the step's foot. Exchange on the terrace and along the foot isn't covered, though on some (100) faces it is the terrace's easier move.", "doubts": ["Some of these results are doubtful; see the notes after them."], "energies_eV": {"barrier for hopping on the terrace": {"RPBE": 0.059, "r²SCAN+rVV10": 0.106}, "barrier for hopping along the step's foot": {"RPBE": 0.589, "r²SCAN+rVV10": 0.66}, "barrier for descending by a hop": {"RPBE": 0.734, "r²SCAN+rVV10": 0.791}, "Ehrlich–Schwoebel barrier, by a hop": {"RPBE": 0.675}, "energy at the step's foot, from the terrace": {"RPBE": -1.104, "r²SCAN+rVV10": -1.384}, "adsorption energy at the step's foot": {"RPBE": -5.503, "r²SCAN+rVV10": -6.47}, "adsorption energy in the rearranged structure": {"RPBE": -5.957}}, "rates_per_second": {"about": "At 25, 100, 250 and 400 °C, for crossing one copy of that saddle from the site that its barrier counts from, by transition-state theory with no tunnelling or recrossing. Every method takes RPBE's prefactors, which treat the adatom alone, on a held slab, as a quantum harmonic oscillator. The prefactors haven't been checked against measurements, and an error of 0.1 eV in a barrier changes a rate 49-fold at 25 °C and 5.6-fold at 400 °C.", "hopping on the terrace": {"prefactor": "1.9e12, 1.9e12, 1.9e12, 1.9e12 (from vibrations of 2.2, 2.4 and 4.5 THz at the site, and 2.8 and 4.5 THz across the saddle)", "RPBE": "1.9e11, 3.0e11, 5.1e11, 6.8e11", "r²SCAN+rVV10": "3.0e10, 6.9e10, 1.8e11, 3.0e11"}, "hopping along the step's foot": {"prefactor": "1.7e12, 1.7e12, 1.7e12, 1.7e12 (from vibrations of 2.1, 3.1 and 4.0 THz at the site, and 3.9 and 4.0 THz across the saddle)", "RPBE": "1.8e2, 1.8e4, 3.5e6, 6.5e7", "r²SCAN+rVV10": "1.2e1, 2.0e3, 7.3e5, 1.9e7"}, "descending by a hop": {"prefactor": "1.8e12, 1.8e12, 1.8e12, 1.8e12 (from vibrations of 2.2, 2.4 and 4.5 THz at the site, and 3.0 and 4.4 THz across the saddle)", "RPBE": "7.0e-1, 2.2e2, 1.5e5, 5.7e6", "r²SCAN+rVV10": "7.7e-2, 3.7e1, 4.3e4, 2.1e6"}}, "sites_and_saddles_in_RPBE": {"terrace site": {"nearest_neighbours_A": "2 Ni at 2.34, 1 Ni at 2.35", "distance_beyond_the_edge's_row_A": -3.6, "height_over_the_edge's_row_A": 1.88, "most_displaced_atom_of_the_slab": "Ni, by 0.12 Å", "adatom's_Bader_charge_e": -0.32, "adatom's_Hirshfeld_moment_muB_along_the_top_layer's": 1.63, "change_in_the_work_function_eV": -0.19, "atoms_around_the_adatom_A": "Ir 0.00 0.00 0.00; Ni -1.35 -0.40 -1.87; Ni 1.35 -0.39 -1.87; Ni 0.00 1.86 -1.45; Ni 0.00 -2.49 -2.24; Ni -2.53 1.78 -1.51; Ni 2.53 1.78 -1.51; Ni 0.00 0.72 -3.77"}, "saddle on the terrace": {"energy_over_the_terrace_site_eV": 0.059, "nearest_neighbours_A": "2 Ni at 2.31, 1 Ni at 2.50", "distance_beyond_the_edge's_row_A": -3.07, "height_over_the_edge's_row_A": 1.85, "most_displaced_atom_of_the_slab": "Ni, by 0.20 Å", "adatom's_Bader_charge_e": -0.33, "adatom's_Hirshfeld_moment_muB_along_the_top_layer's": 1.56, "change_in_the_work_function_eV": -0.18, "adatom's_rough_share_of_the_motion_along_the_path": 0.8, "atoms_around_the_adatom_A": "Ir 0.00 0.00 0.00; Ni 0.91 1.41 -1.59; Ni -0.54 -1.00 -2.02; Ni -1.66 1.20 -1.43; Ni 1.98 -0.85 -1.82; Ni -0.44 3.41 -1.28; Ni -3.01 -0.89 -1.96; Ni 0.79 -3.04 -2.35; Ni 0.80 0.20 -3.83; Ni 3.36 1.28 -1.60"}, "saddle of the descent by a hop": {"energy_over_the_terrace_site_eV": 0.734, "nearest_neighbours_A": "2 Ni at 2.28", "distance_beyond_the_edge's_row_A": 1.05, "height_over_the_edge's_row_A": 1.56, "most_displaced_atom_of_the_slab": "Ni, by 0.12 Å", "adatom's_Bader_charge_e": -0.29, "adatom's_Hirshfeld_moment_muB_along_the_top_layer's": 1.75, "change_in_the_work_function_eV": 0.0, "adatom's_rough_share_of_the_motion_along_the_path": 0.95, "atoms_around_the_adatom_A": "Ir 0.00 0.00 0.00; Ni -1.37 -0.74 -1.67; Ni 1.37 -0.74 -1.67; Ni 0.00 -2.83 -2.00; Ni 0.00 0.42 -3.44; Ni -1.26 2.55 -3.12; Ni 1.26 2.55 -3.12; Ni -3.79 -0.76 -1.72; Ni 3.79 -0.76 -1.72"}, "saddle of the descent by exchange, whose barrier isn't given": {"energy_over_the_terrace_site_eV": 0.028, "nearest_neighbours_A": "2 Ni at 2.32, 1 Ni at 2.46", "distance_beyond_the_edge's_row_A": -2.42, "height_over_the_edge's_row_A": 1.86, "most_displaced_atom_of_the_slab": "Ni, by 0.15 Å", "adatom's_Bader_charge_e": -0.33, "adatom's_Hirshfeld_moment_muB_along_the_top_layer's": 1.56, "change_in_the_work_function_eV": -0.17, "adatom's_rough_share_of_the_motion_along_the_path": 0.71, "atoms_around_the_adatom_A": "Ir 0.00 0.00 0.00; Ni -1.40 0.61 -1.74; Ni 1.40 0.61 -1.74; Ni 0.00 -1.52 -1.94; Ni 0.00 2.59 -1.33; Ni -2.54 -1.54 -2.09; Ni 2.55 -1.54 -2.09; Ni 0.00 1.72 -3.59; Ni -2.54 2.72 -1.42; Ni 2.55 2.72 -1.42; Ni -1.25 -0.45 -3.96; Ni 1.25 -0.45 -3.96"}, "site at the step's foot": {"energy_over_the_terrace_site_eV": -1.104, "nearest_neighbours_A": "1 Ni at 2.44, 4 Ni at 2.46", "distance_beyond_the_edge's_row_A": 2.18, "height_over_the_edge's_row_A": 0.03, "most_displaced_atom_of_the_slab": "Ni, by 0.09 Å", "adatom's_Bader_charge_e": -0.38, "adatom's_Hirshfeld_moment_muB_along_the_top_layer's": 1.3, "change_in_the_work_function_eV": 0.01, "atoms_around_the_adatom_A": "Ir 0.00 0.00 0.00; Ni 0.00 -0.99 -2.23; Ni 1.27 -2.07 -0.36; Ni -1.27 -2.07 -0.36; Ni 1.28 1.17 -1.74; Ni -1.28 1.17 -1.74; Ni -2.54 -0.95 -2.17; Ni 2.54 -0.95 -2.17; Ni 0.00 3.31 -1.42"}, "saddle along the step's foot": {"energy_over_the_terrace_site_eV": -0.515, "nearest_neighbours_A": "1 Ni at 2.32, 1 Ni at 2.33, 2 Ni at 2.54", "distance_beyond_the_edge's_row_A": 2.09, "height_over_the_edge's_row_A": -0.02, "most_displaced_atom_of_the_slab": "Ni, by 0.26 Å", "adatom's_Bader_charge_e": -0.37, "adatom's_Hirshfeld_moment_muB_along_the_top_layer's": 1.3, "change_in_the_work_function_eV": -0.01, "adatom's_rough_share_of_the_motion_along_the_path": 0.83, "atoms_around_the_adatom_A": "Ir 0.00 0.00 0.00; Ni 0.00 -2.30 -0.26; Ni 0.00 1.38 -1.87; Ni 1.24 -0.87 -2.04; Ni -1.24 -0.87 -2.04; Ni 2.48 -2.04 -0.28; Ni -2.48 -2.04 -0.28; Ni 2.50 1.25 -1.69; Ni -2.50 1.25 -1.69; Ni 1.27 3.40 -1.38; Ni -1.28 3.40 -1.38; Ni 0.00 -3.09 -2.53; Ni 0.00 0.15 -4.04"}, "rearranged structure": {"energy_over_the_terrace_site_eV": -1.558, "nearest_neighbours_A": "1 Ni at 2.47, 2 Ni at 2.50, 1 Ni at 2.51, 1 Ni at 2.52, 1 Ni at 2.53, 1 Ni at 2.54, 1 Ni at 2.55", "distance_beyond_the_edge's_row_A": 0.07, "height_over_the_edge's_row_A": 0.06, "most_displaced_atom_of_the_slab": "Ni, by 2.53 Å, with its neighbours 1 Ni at 2.38, 1 Ni at 2.44, 1 Ni at 2.46, 1 Ir at 2.47, 1 Ni at 2.52 Å", "adatom's_Bader_charge_e": -0.49, "adatom's_Hirshfeld_moment_muB_along_the_top_layer's": 0.85, "change_in_the_work_function_eV": 0.02, "atoms_around_the_adatom_A": "Ir 0.00 0.00 0.00; Ni -1.26 2.10 0.30; Ni 1.27 1.14 -1.82; Ni 0.00 -1.07 -2.26; Ni 2.51 -0.06 -0.04; Ni -1.26 -2.15 -0.36; Ni -1.28 1.12 -1.87; Ni 1.26 -2.17 -0.36; Ni -2.55 -0.03 -0.03; Ni 2.52 -1.05 -2.24; Ni -2.53 -1.06 -2.25; Ni 0.00 3.26 -1.45"}}, "clean_surface": {"work_function_eV": {"RPBE": 4.65, "r²SCAN+rVV10": 4.72}, "largest_Hirshfeld_moment_of_an_atom_muB": {"RPBE": 0.78, "r²SCAN+rVV10": 0.9}}, "free_atom": {"moment_muB": {"RPBE": 3.0, "r²SCAN+rVV10": 3.0}}, "notes_on_the_results": {"doubts": ["The search met a structure in which the atom has gone beneath the surface, or displaced or reacted with its atoms, and which is 0.45 eV lower in RPBE. So any barriers are those of a metastable adatom, and the barrier to that structure, which isn't given in RPBE, may be lower."]}, "run_times": ["r²SCAN+rVV10 relaxation of a bulk metal in the DFT code (1 atoms): 9 s on 8 vCPUs (AMD EPYC).", "r²SCAN+rVV10 relaxation of a clean slab (96 atoms): 1,199 s on 16 vCPUs (AMD EPYC).", "RPBE relaxation of a bulk metal in the DFT code (1 atoms): 8 s on 8 vCPUs (AMD EPYC).", "RPBE relaxation of a clean slab, 2 runs (96 atoms): 97 to 498 s each on 16 vCPUs (AMD EPYC).", "search for sites and paths on the learned potential PET-OMat-S v1.0.0 (97 atoms): 242 s on 8 vCPUs (AMD EPYC).", "RPBE single points that steer the search in the DFT code, 7 runs (97 atoms): 12 to 22 s each on one H100.", "search for sites and paths on the learned potential PET-OMat-S v1.0.0, corrected to the DFT points so far, 6 runs (97 atoms): 187 to 374 s each on 8 vCPUs (AMD EPYC, Intel Xeon).", "RPBE points that settle a minimum, and its search for lower states, in the DFT code, 6 runs (97 atoms): 32 to 142 s each on one H100.", "RPBE points that settle a saddle, and its search for lower states, in the DFT code, 5 runs (97 atoms): 50 to 63 s each on one H100.", "RPBE single point of a clean slab, with the search for lower states, in the DFT code (96 atoms): 333 s on 16 vCPUs (AMD EPYC).", "RPBE states of a free atom in the DFT code (1 atoms): 49 s on 8 vCPUs (AMD EPYC).", "RPBE single points for the adatom's vibrations in the DFT code, 5 runs (97 atoms): 42 to 48 s each on one H100.", "r²SCAN+rVV10 single point of a clean slab, with the search for lower states, in the DFT code (96 atoms): 43 s on one H100.", "r²SCAN+rVV10 states of a free atom in the DFT code (1 atoms): 242 s on 8 vCPUs (AMD EPYC).", "r²SCAN+rVV10 points that settle a minimum, and its search for lower states, in the DFT code, 2 runs (97 atoms): 58 to 87 s each on one H100.", "r²SCAN+rVV10 points that settle a saddle, and its search for lower states, in the DFT code, 4 runs (97 atoms): 64 to 110 s each on one H100."]}